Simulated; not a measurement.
{"formula": "Ba3P4O13", "space_group": "P-1", "property": "surface energy and band edges", "of": {"face": "(1 0 -1)", "termination": "Ba, with Ba at 0.12 Å and O at 0.28 Å beneath it as cut"}, "method": {"name": "r²SCAN on a slab, with HSE06 for the band edges that are marked so", "program": "dft", "known_error": "In our tests on ten faces, ionisation energies were on average 0.4 eV off in HSE06 and 0.8 in r²SCAN, and up to 1.1 and 1.7 too low (MgO), and seven faces' affinities 0.3 and 0.4 eV off on average, and up to 0.9 and 1.2; the surface energy is untested."}, "notes": ["The band edges are the crystal's own, and leave out the face's states in the gap.", "The cut breaks 13.5 Ba–O (2.68 to 2.79 Å) bonds per nm², for the two new faces together.", "The slab is bare and stoichiometric. A learned potential (PET-OMat) chose its cut and starting positions, from which r²SCAN relaxed it, with its middle held. A reconstruction may have been missed.", "The remaining notes are on the crystal's structure and ground state.", "The gap in r²SCAN is typically 20 to 30% too narrow, by our tests."], "caution": "Some of these results are doubtful; see the notes after them.", "structure": {"cell": {"a": 7.592, "b": 8.655, "c": 10.611, "alpha": 108.08, "beta": 104.58, "gamma": 102.47}, "sites": [["Ba", "1a", 0, 0, 0], ["Ba", "1f", 0.5, 0, 0.5], ["Ba", "2i", 0.1327, 0.221, 0.7287], ["Ba", "2i", 0.3492, 0.7695, 0.7707], ["P", "2i", 0.1626, 0.5413, 0.366], ["P", "2i", 0.1741, 0.2047, 0.3641], ["P", "2i", 0.3418, 0.8191, 0.1453], ["P", "2i", 0.3481, 0.4802, 0.1355], ["O", "2i", 0.0314, 0.8847, 0.7408], ["O", "2i", 0.0383, 0.5155, 0.7338], ["O", "2i", 0.1925, 0.4091, 0.439], ["O", "2i", 0.2021, 0.8363, 0.224], ["O", "2i", 0.2051, 0.1439, 0.4851], ["O", "2i", 0.2153, 0.3074, 0.0318], ["O", "2i", 0.2303, 0.715, 0.483], ["O", "2i", 0.3011, 0.6136, 0.0688], ["O", "2i", 0.3112, 0.5418, 0.283], ["O", "2i", 0.3114, 0.8841, 0.0267], ["O", "2i", 0.3245, 0.2027, 0.2947], ["O", "2i", 0.4421, 0.4983, 0.8221], ["O", "2i", 0.4489, 0.1035, 0.7558]], "relaxed_in": "r²SCAN", "starting_structure": "a measured one from the Crystallography Open Database", "slab": {"atoms": 120, "thickness_A": 20.5, "surface_cell": {"a": 8.65, "b": 10.92, "gamma": 70.1}}}, "values": {"surface_energy_J_per_m2": 0.62, "ionisation_energy_eV": 5.6, "electron_affinity_eV": -0.41, "ionisation_energy_hse06_eV": 6.42, "electron_affinity_hse06_eV": -0.7, "filled_surface_states_above_valence_top_eV": 0.3, "tensile_surface_stress_averaged_over_directions_N_per_m": 0.1, "outer_atoms_move_out_from_slab_middle_A": {"Ba": -0.28}}, "ground_state": {"method": "r²SCAN", "program": "dft", "energy_above_hull_meV_per_atom": 1, "magnetic_order": "none"}, "notes_on_the_results": {"notes": ["The slab's lowest empty level lies 0.8 eV below the crystal's conduction band. It isn't counted as a state of the face, since it is bound by under 0.7 eV, if at all, and so probably spreads into the vacuum.", "The gap is wider than any in our tests, so the band edges may be off by more than in those."]}, "run_times": {"this_property": ["The learned potential PET-OMat, first guess at the structure, which DFT may not use (40 atoms): 19 s on 4 vCPUs (Intel Xeon).", "The learned potential PET-OMat, screening and relaxations of candidate slabs, 5 runs: from 3.2 min (at most 128 atoms, 1 face) to 15 min (at most 128 atoms, 14 faces) on 16 vCPUs, summing to 44 min.", "r²SCAN relaxation in a fixed cell, 6 runs (cell with vacuum): from 43 s (80 atoms, 6 k-points, 6 steps) to 2.8 min (200 atoms, 2 k-points, 7 steps) on 16 vCPUs, summing to 9.0 min.", "r²SCAN single point, 19 runs: from 7 s (40 atoms, 24 k-points) to 15 min (120 atoms, 56 k-points, cell with vacuum) on 16 vCPUs, summing to 46 min.", "r²SCAN single point with band energies, 5 runs: from 5 s (40 atoms, 12 k-points, bands at 1 k-point) to 5.3 min (120 atoms, 6 k-points, bands at 17 k-points, cell with vacuum) on 16 vCPUs, summing to 13 min.", "HSE06 single point with band energies (40 atoms, 12 k-points, bands at 1 k-point): 27 s on 32 vCPUs (AMD EPYC).", "HSE06 single point, 3 runs (cell with vacuum): from 61 s (80 atoms, 4 k-points) to 5.3 min (120 atoms, 2 k-points) on 16 vCPUs, summing to 7.7 min.", "Together these used 32 vCPU-hours.", "These runs were for 5 cuts of its faces together."]}}